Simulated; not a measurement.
{"formula": "MgMnIn4S8", "space_group": "R3m", "property": "effective masses", "method": {"name": "r²SCAN without spin–orbit coupling or phonons, as the bare bands' conductivity masses, averaged over each edge's carriers at 300 K", "program": "The DFT code and BoltzTraP2 26.3.1", "known_error": "We have no test on magnets, whose masses depend strongly on the functional."}, "notes": ["A carrier's mass is the harmonic mean over directions.", "The distance to the next band is the least at one k-point, among the states within 0.1 eV of the edge.", "The masses are averaged over magnetic domains.", "Spin–orbit coupling on its heavy atoms can change the masses markedly.", "The moments are held in their order, which a real crystal may have lost at 300 K. Another order, even of nearly the same energy, can halve or double a heavy mass.", "The remaining notes are on the crystal's structure and ground state.", "r²SCAN can choose the wrong magnetic order, or give one to a crystal that really has none."], "caution": "Some of these results are doubtful; see the notes after them.", "structure": {"cell": {"a": 7.652, "c": 18.526}, "sites": [["Mg", "3a", 0, 0, 0], ["Mn", "3a", 0, 0, 0.3753], ["In", "3a", 0, 0, 0.7607], ["In", "9b", 0.1625, 0.8375, 0.2144], ["S", "3a", 0, 0, 0.1342], ["S", "3a", 0, 0, 0.6238], ["S", "9b", 0.1525, 0.8475, 0.4642], ["S", "9b", 0.1768, 0.8232, 0.9613]], "relaxed_in": "r²SCAN", "starting_structure": "a calculated one from the Alexandria database"}, "values": {"electron_mass_mₑ": 0.17, "electron_masses_by_direction_mₑ": {"in the ab plane": 0.18, "along c": 0.16}, "electron_density_of_states_mass_mₑ": 0.16, "effective_density_of_conduction_states_at_300_K_per_cm3": 1.7e+18, "distance_to_the_next_conduction_band_of_its_spin_eV": 0.58, "hole_mass_mₑ": 1.1, "hole_masses_by_direction_mₑ": {"in the ab plane": 1.2, "along c": 0.95}, "hole_density_of_states_mass_mₑ": 2.0, "effective_density_of_valence_states_at_300_K_per_cm3": 7e+19, "distance_to_the_next_valence_band_of_its_spin_eV": 0.35}, "ground_state": {"method": "r²SCAN", "program": "dft", "energy_above_hull_meV_per_atom": 18, "magnetic_order": "antiferromagnetic"}, "notes_on_the_results": {"notes": ["The gap of these bands, 0.31 eV, is well under HSE06's, 1.09, so a light band's mass is probably too light.", "The real crystal may be a metal, without these band edges.", "The magnetic cell is twice as large as the crystal's primitive cell. That folds the bands, so the next band can be the same one, brought from another wavevector.", "The remaining notes are on the crystal's structure and ground state.", "Without a U, the gap in r²SCAN of a compound with moments on an open d shell can be several times too narrow."]}, "run_times": {"this_property": ["r²SCAN single point with band energies, 7 runs (28 atoms, 64 k-points, spin-polarised): from 34 s (bands at 1 k-point) to 3.7 min (bands at 320 k-points) on 16 vCPUs (AMD EPYC), summing to 18 min.", "BoltzTraP2, band interpolation and Boltzmann transport (28 atoms, 6 bands, 584 irreducible k-points): 12 s on 4 vCPUs (AMD EPYC).", "Together these used 4.8 vCPU-hours."]}}